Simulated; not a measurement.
{"formula": "Sr5In2Bi6", "space_group": "Pbam", "property": "relaxed structure and formation energy", "method": {"name": "r²SCAN+rVV10", "program": "dft", "known_error": "On compounds with a large volume per atom in our tests, it missed measured formation enthalpies by 0.06 eV per atom and volumes by 1.7% on average. Its competing phases and elements may have used one too. Put on one zero, their energies agreed within 0.13 meV per atom in nine of ten, but about one magnetic run in fifty ended in another state."}, "notes": ["A learned potential took the relaxation's first steps, and DFT finished it. No distortion of lower symmetry was looked for, except any that an order of spins or orbitals brings, so the crystal may be unstable against one.", "The values with spin–orbit coupling rest on a further run, with no atom moved. All the others leave it out.", "The hull is built from a list of measured and predicted phases of these elements, in the same method. Most of those were relaxed by a learned potential and then loosely by DFT, which in a few left the potential's cell as it was.", "Without spin–orbit coupling, which lowers free atoms of Tl, Pb, Bi and Po, the cohesive energy is too high.", "The states at the Fermi level are averaged over about 0.1 eV.", "A label such as Sr1 counts that element's sites, in the structure's order.", "Our list of phases has no other structure of this formula, so none was compared."], "structure": {"cell": {"a": 7.837, "b": 24.669, "c": 4.758}, "sites": [["Sr", "2a", 0, 0, 0], ["Sr", "4g", 0.0355, 0.4112, 0], ["Sr", "4g", 0.2311, 0.2448, 0], ["In", "4h", 0.1807, 0.1208, 0.5], ["Bi", "4g", 0.0386, 0.8642, 0], ["Bi", "4h", 0.0077, 0.6882, 0.5], ["Bi", "4h", 0.1956, 0.5024, 0.5]], "relaxed_in": "r²SCAN+rVV10", "before_relaxation": {"source": "a calculated one from the Materials Project", "space_group": "Pbam", "cell": {"a": 7.922, "b": 24.947, "c": 4.782}, "sites": [["Sr", "2a", 0, 0, 0], ["Sr", "4g", 0.0358, 0.411, 0], ["Sr", "4g", 0.2257, 0.2454, 0], ["In", "4h", 0.1787, 0.1204, 0.5], ["Bi", "4g", 0.0394, 0.8645, 0], ["Bi", "4h", 0.0146, 0.6884, 0.5], ["Bi", "4h", 0.195, 0.5029, 0.5]]}}, "values": {"formation_energy_eV_per_atom": -0.86, "energy_above_hull_meV_per_atom": 0, "cohesive_energy_eV_per_atom": 3.19, "band_gap_eV": 0.0, "states_at_fermi_level_per_eV_per_atom": 0.16, "unenhanced_sommerfeld_coefficient_mJ_per_K2_per_mol_of_atoms": 0.39, "density_g_per_cm3": 6.94, "volume_Å3_per_atom": 35.38, "magnetic_order": "none", "formation_energy_with_spin_orbit_eV_per_atom": -0.858, "band_gap_with_spin_orbit_eV": 0.0, "states_at_fermi_level_with_spin_orbit_per_eV_per_atom": 0.15, "dimensions_of_bonding": 3, "is_polar": false, "nearest_neighbours_Å": {"In–Bi": 2.95, "Bi–Bi": 3.07, "Sr–Bi": 3.36}, "neighbours": {"Sr1": "6 Bi (2 at 3.36 and 4 at 3.37 Å) [octahedron]", "Sr2": "7 Bi at 3.43 to 3.67 Å and 2 In at 3.74 Å", "Sr3": "6 Bi (1 at 3.42, 2 at 3.44 and 3 at 3.45 Å), 2 In at 3.90 Å and 2 Sr at 3.93 Å", "In": "4 Bi (1 at 2.95, 2 at 2.96 and 1 at 3.08 Å) and 4 Sr (2 at 3.74 and 2 at 3.90 Å)", "Bi1": "2 In at 2.96 Å (107° apart) and 4 Sr at 3.36 to 3.53 Å", "Bi2": "1 In at 2.95 Å and 6 Sr (2 at 3.43, 2 at 3.44 and 2 at 3.45 Å)", "Bi3": "1 Bi at 3.07 Å, 1 In at 3.08 Å and 6 Sr (2 at 3.37, 2 at 3.51 and 2 at 3.67 Å)"}, "lowest_mixture_of_other_formulas": [{"formula": "Sr3InBi3", "space_group": "Pnma", "share_of_atoms": 0.538, "formation_energy_eV_per_atom": -0.929, "structure_is_by_analogy": true}, {"formula": "Sr3In2Bi4", "space_group": "Pnnm", "share_of_atoms": 0.346, "formation_energy_eV_per_atom": -0.746, "structure_is_by_analogy": true}, {"formula": "SrBi2", "space_group": "P2_1/m", "share_of_atoms": 0.115, "formation_energy_eV_per_atom": -0.726, "structure_is_by_analogy": true}], "energy_above_that_mixture_meV_per_atom": -18}, "notes_on_the_results": {"notes": ["The formation energy is relative to fcc Sr (ferromagnetic in r²SCAN+rVV10, unlike the real metal; the moments lower it by about 8 meV per atom), fcc In and rhombohedral Bi.", "The relaxed crystal is itself among the listed phases, one from the Materials Project, and the Materials Project or the COD lists a sample in its space group.", "No moments survive from a start with parallel spins."]}, "run_times": {"relaxation_and_ground_state": ["The learned potential PET-MAD, first guess at the structure, which DFT may not use (26 atoms): 12 s on 4 vCPUs (Intel Xeon).", "r²SCAN+rVV10 single point, 3 runs (26 atoms): from 13 s (36 k-points, light settings) to 19 s (36 k-points, spin-polarised, light settings) on 16 vCPUs (AMD EPYC), summing to 49 s.", "r²SCAN+rVV10 relaxation, 2 runs (26 atoms): 38 s (120 k-points, 2 steps) and 58 s (48 k-points, 7 steps) on 16 vCPUs (AMD EPYC).", "r²SCAN+rVV10 single point with band energies (26 atoms, 48 k-points, bands at 81 k-points): 57 s on 16 vCPUs (AMD EPYC).", "r²SCAN+rVV10 single point with density of states (26 atoms, 24 k-points, 192-point k-mesh for the density of states): 36 s on 16 vCPUs (AMD EPYC).", "r²SCAN+rVV10+SOC single point with density of states (26 atoms, 24 k-points, 192-point k-mesh for the density of states): 2.1 min on 16 vCPUs (AMD EPYC).", "Together these used 99 vCPU-minutes."]}}